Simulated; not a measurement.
{"series": "Zn0.67Mg0.33O with n Hf on cation sites and n cation vacancies, in a cell of 48 formula units, stress-free", "what_changes": "the number n", "about": "These values are gathered from the members' own records, and the series may have further members that aren't given here. A pair of members is compared in the methods that have both. The methods disagree on it if two put it in opposite orders, each by more than any stated margin, and it's otherwise too close to tell if one is within that margin. Signs are counted likewise. A percentage is null where the mean size is within the margin. Agreement between methods doesn't show that they're right.", "quantities": [{"quantity": "the rock salt phase's energy over the wurtzite phase's, in meV per formula unit", "methods_and_checks": ["DFT, from structures that the learned potential PET-MAD proposed. Each semilocal functional has its own relaxations, and any other method is a single point on those of r²SCAN+rVV10. Rock salt's cations are always quasi-random. The nearest checks against measurements follow, for r²SCAN+rVV10. The dopant's share past which rock salt is lower than wurtzite, against where it first appears in films: 33% off on 4 values (mark 25%). This missed our marks. It's 49% against 35 to 40% in AlScN, 37% against 58% in ZnMgO, and 19% against 30% in AlCrN."], "members": [{"member": "n = 0 (Zn32Mg16O48)", "r²SCAN+rVV10": 15.5, "r²SCAN": 65.0, "PBEsol": 72.9, "LDA": 50.8, "HSE06": 116.6}, {"member": "n = 1 (Zn30Mg16HfO48)", "r²SCAN+rVV10": -19.2, "r²SCAN": 28.8, "PBEsol": 36.8, "LDA": 13.0, "HSE06": 77.7}, {"member": "n = 2 (Zn28Mg16Hf2O48)", "r²SCAN+rVV10": -38.7, "r²SCAN": 6.4, "PBEsol": 12.8, "LDA": -12.3, "HSE06": 51.2}], "agreement": {"margin": 2.0, "all methods": {"on_each_member's_sign": {"agree": 1, "disagree": 2}, "on_each_pair's_order": {"agree": 3, "disagree": 0}}, "r²SCAN against r²SCAN+rVV10": {"on_each_member's_sign": {"agree": 1, "disagree": 2}, "on_each_pair's_order": {"agree": 3, "disagree": 0}, "mean_difference": 47.5, "mean_absolute_difference_as_percent_of_the_mean_size": 194.3, "mean_absolute_difference_in_changes_between_members_as_percent_of_their_mean_size": 8.1}, "PBEsol against r²SCAN+rVV10": {"on_each_member's_sign": {"agree": 1, "disagree": 2}, "on_each_pair's_order": {"agree": 3, "disagree": 0}, "mean_difference": 55.0, "mean_absolute_difference_as_percent_of_the_mean_size": 224.7, "mean_absolute_difference_in_changes_between_members_as_percent_of_their_mean_size": 10.9}, "LDA against r²SCAN+rVV10": {"on_each_member's_sign": {"agree": 2, "disagree": 1}, "on_each_pair's_order": {"agree": 3, "disagree": 0}, "mean_difference": 31.3, "mean_absolute_difference_as_percent_of_the_mean_size": 127.9, "mean_absolute_difference_in_changes_between_members_as_percent_of_their_mean_size": 16.4}, "HSE06 against r²SCAN+rVV10": {"on_each_member's_sign": {"agree": 1, "disagree": 2}, "on_each_pair's_order": {"agree": 3, "disagree": 0}, "mean_difference": 96.0, "mean_absolute_difference_as_percent_of_the_mean_size": 392.2, "mean_absolute_difference_in_changes_between_members_as_percent_of_their_mean_size": 20.7}}}, {"quantity": "the wurtzite phase's gap, in eV", "methods_and_checks": ["DFT, from structures that the learned potential PET-MAD proposed. Each semilocal functional has its own relaxations, and any other method is a single point on those of r²SCAN+rVV10. The gap counts a defect's level. The nearest checks against measurements follow. The HSE06 gap, against AlScN, AlBN, AlYN and ZnMgO films: 12% off on 13 values (mark 10%); the changes are 39% off; 7 of 8 go the right way. This missed our marks."], "members": [{"member": "n = 0 (Zn32Mg16O48)", "r²SCAN+rVV10": 2.03, "r²SCAN": 2.07, "PBEsol": 1.48, "LDA": 1.59, "HSE06": 3.34}, {"member": "n = 1 (Zn30Mg16HfO48)", "r²SCAN+rVV10": 1.86, "r²SCAN": 1.87, "PBEsol": 1.29, "LDA": 1.41, "HSE06": 3.12}, {"member": "n = 2 (Zn28Mg16Hf2O48)", "r²SCAN+rVV10": 2.08, "r²SCAN": 2.09, "PBEsol": 1.51, "LDA": 1.65, "HSE06": 3.28}], "agreement": {"margin": 0.03, "all methods": {"on_each_member's_sign": {"agree": 3, "disagree": 0}, "on_each_pair's_order": {"agree": 2, "disagree": 1}}, "r²SCAN against r²SCAN+rVV10": {"on_each_member's_sign": {"agree": 3, "disagree": 0}, "on_each_pair's_order": {"agree": 2, "disagree": 0, "too_close_to_tell": 1}, "mean_difference": 0.02, "mean_absolute_difference_as_percent_of_the_mean_size": 1.0, "mean_absolute_difference_in_changes_between_members_as_percent_of_their_mean_size": 13.6}, "PBEsol against r²SCAN+rVV10": {"on_each_member's_sign": {"agree": 3, "disagree": 0}, "on_each_pair's_order": {"agree": 2, "disagree": 0, "too_close_to_tell": 1}, "mean_difference": -0.563, "mean_absolute_difference_as_percent_of_the_mean_size": 28.3, "mean_absolute_difference_in_changes_between_members_as_percent_of_their_mean_size": 9.1}, "LDA against r²SCAN+rVV10": {"on_each_member's_sign": {"agree": 3, "disagree": 0}, "on_each_pair's_order": {"agree": 3, "disagree": 0}, "mean_difference": -0.44, "mean_absolute_difference_as_percent_of_the_mean_size": 22.1, "mean_absolute_difference_in_changes_between_members_as_percent_of_their_mean_size": 9.1}, "HSE06 against r²SCAN+rVV10": {"on_each_member's_sign": {"agree": 3, "disagree": 0}, "on_each_pair's_order": {"agree": 2, "disagree": 1}, "mean_difference": 1.26, "mean_absolute_difference_as_percent_of_the_mean_size": 63.1, "mean_absolute_difference_in_changes_between_members_as_percent_of_their_mean_size": 50.0}}}, {"quantity": "the barrier to uniform reversal by the layered hexagonal structure, in meV per formula unit", "methods_and_checks": ["DFT, from structures that the learned potential PET-MAD proposed. Each semilocal functional has its own relaxations, and any other method is a single point on those of r²SCAN+rVV10. A barrier is its top over the starting state, so it leaves out the larger climb from any lower structure on the way. Barriers have no measured values. The nearest checks against measurements follow, for r²SCAN+rVV10. The steepest slope of a uniform reversal's energy against its polarisation, in stress-free cells, against alloy films' coercive fields: 4.0 times as large on 9 values (mark 50%). This missed our marks. In clamped AlScN it's 6 times. Films switch by nuclei and moving walls. That slope's relative changes, against those of coercive fields: the changes are 39% off; 12 of 14 go the right way. This met our marks."], "members": [{"member": "n = 0 (Zn32Mg16O48)", "r²SCAN+rVV10": 51.2, "r²SCAN": 59.8, "PBEsol": 59.3, "LDA": 56.4, "HSE06": 70.0}, {"member": "n = 1 (Zn30Mg16HfO48)", "r²SCAN+rVV10": 24.5, "r²SCAN": 31.8, "PBEsol": 32.1, "LDA": 29.6, "HSE06": 39.8}, {"member": "n = 2 (Zn28Mg16Hf2O48)", "r²SCAN+rVV10": 16.7, "r²SCAN": 22.4, "PBEsol": 23.2, "LDA": 21.0, "HSE06": 27.9}], "agreement": {"margin": 2.0, "all methods": {"on_each_member's_sign": {"agree": 3, "disagree": 0}, "on_each_pair's_order": {"agree": 3, "disagree": 0}}, "r²SCAN against r²SCAN+rVV10": {"on_each_member's_sign": {"agree": 3, "disagree": 0}, "on_each_pair's_order": {"agree": 3, "disagree": 0}, "mean_difference": 7.2, "mean_absolute_difference_as_percent_of_the_mean_size": 23.4, "mean_absolute_difference_in_changes_between_members_as_percent_of_their_mean_size": 8.4}, "PBEsol against r²SCAN+rVV10": {"on_each_member's_sign": {"agree": 3, "disagree": 0}, "on_each_pair's_order": {"agree": 3, "disagree": 0}, "mean_difference": 7.4, "mean_absolute_difference_as_percent_of_the_mean_size": 24.0, "mean_absolute_difference_in_changes_between_members_as_percent_of_their_mean_size": 4.6}, "LDA against r²SCAN+rVV10": {"on_each_member's_sign": {"agree": 3, "disagree": 0}, "on_each_pair's_order": {"agree": 3, "disagree": 0}, "mean_difference": 4.87, "mean_absolute_difference_as_percent_of_the_mean_size": 15.8, "mean_absolute_difference_in_changes_between_members_as_percent_of_their_mean_size": 2.6}, "HSE06 against r²SCAN+rVV10": {"on_each_member's_sign": {"agree": 3, "disagree": 0}, "on_each_pair's_order": {"agree": 3, "disagree": 0}, "mean_difference": 15.1, "mean_absolute_difference_as_percent_of_the_mean_size": 49.0, "mean_absolute_difference_in_changes_between_members_as_percent_of_their_mean_size": 22.0}}}, {"quantity": "the barrier on the lowest free path found, in meV per formula unit", "methods_and_checks": ["DFT, from structures that the learned potential PET-MAD proposed. Each semilocal functional has its own relaxations, and any other method is a single point on those of r²SCAN+rVV10. A barrier is its top over the starting state, so it leaves out the larger climb from any lower structure on the way. On a free path the rows of atoms needn't reverse in step, so its barrier depends on the cell's size. The main method is r²SCAN+rVV10. The other methods have only the saddle that is highest in the main one. Barriers have no measured values. The nearest checks against measurements follow, for r²SCAN+rVV10. The steepest slope of a uniform reversal's energy against its polarisation, in stress-free cells, against alloy films' coercive fields: 4.0 times as large on 9 values (mark 50%). This missed our marks. In clamped AlScN it's 6 times. Films switch by nuclei and moving walls. That slope's relative changes, against those of coercive fields: the changes are 39% off; 12 of 14 go the right way. This met our marks."], "members": [{"member": "n = 0 (Zn32Mg16O48)", "note": "Its rows are in step at its top.", "r²SCAN+rVV10": 51.1, "r²SCAN": 59.8, "PBEsol": 59.3, "LDA": 56.3, "HSE06": 70.0}, {"member": "n = 1 (Zn30Mg16HfO48)", "r²SCAN+rVV10": 22.1, "r²SCAN": 29.4, "PBEsol": 29.7, "LDA": 26.9, "HSE06": 37.7}, {"member": "n = 2 (Zn28Mg16Hf2O48)", "r²SCAN+rVV10": 13.1, "r²SCAN": 18.0, "PBEsol": 18.7, "LDA": 16.7, "HSE06": 22.7}], "agreement": {"margin": 2.0, "all methods": {"on_each_member's_sign": {"agree": 3, "disagree": 0}, "on_each_pair's_order": {"agree": 3, "disagree": 0}}, "r²SCAN against r²SCAN+rVV10": {"on_each_member's_sign": {"agree": 3, "disagree": 0}, "on_each_pair's_order": {"agree": 3, "disagree": 0}, "mean_difference": 6.97, "mean_absolute_difference_as_percent_of_the_mean_size": 24.2, "mean_absolute_difference_in_changes_between_members_as_percent_of_their_mean_size": 10.0}, "PBEsol against r²SCAN+rVV10": {"on_each_member's_sign": {"agree": 3, "disagree": 0}, "on_each_pair's_order": {"agree": 3, "disagree": 0}, "mean_difference": 7.13, "mean_absolute_difference_as_percent_of_the_mean_size": 24.8, "mean_absolute_difference_in_changes_between_members_as_percent_of_their_mean_size": 6.8}, "LDA against r²SCAN+rVV10": {"on_each_member's_sign": {"agree": 3, "disagree": 0}, "on_each_pair's_order": {"agree": 3, "disagree": 0}, "mean_difference": 4.53, "mean_absolute_difference_as_percent_of_the_mean_size": 15.8, "mean_absolute_difference_in_changes_between_members_as_percent_of_their_mean_size": 4.2}, "HSE06 against r²SCAN+rVV10": {"on_each_member's_sign": {"agree": 3, "disagree": 0}, "on_each_pair's_order": {"agree": 3, "disagree": 0}, "mean_difference": 14.7, "mean_absolute_difference_as_percent_of_the_mean_size": 51.1, "mean_absolute_difference_in_changes_between_members_as_percent_of_their_mean_size": 24.5}}}, {"quantity": "the polarisation that reverses by the layered hexagonal structure, in μC/cm²", "methods_and_checks": ["DFT, from structures that the learned potential PET-MAD proposed. Each semilocal functional has its own relaxations, and any other method is a single point on those of r²SCAN+rVV10. The nearest checks against measurements follow, for r²SCAN+rVV10. The polarisation, against the remanent one of AlScN, AlBN, AlYN, AlGdN, GaScN and ZnMgO films: 7% off on 15 values (mark 10%); the changes are 37% off; 6 of 6 go the right way. This met our marks."], "members": [{"member": "n = 0 (Zn32Mg16O48)", "r²SCAN+rVV10": 82.5, "r²SCAN": 82.2, "PBEsol": 82.6, "LDA": 84.9}, {"member": "n = 1 (Zn30Mg16HfO48)", "r²SCAN+rVV10": 71.3, "r²SCAN": 71.8, "PBEsol": 72.1, "LDA": 73.8}, {"member": "n = 2 (Zn28Mg16Hf2O48)", "r²SCAN+rVV10": 65.1, "r²SCAN": 65.9, "PBEsol": 66.2, "LDA": 67.6}], "agreement": {"margin": 0.3, "all methods": {"on_each_member's_sign": {"agree": 3, "disagree": 0}, "on_each_pair's_order": {"agree": 3, "disagree": 0}}, "r²SCAN against r²SCAN+rVV10": {"on_each_member's_sign": {"agree": 3, "disagree": 0}, "on_each_pair's_order": {"agree": 3, "disagree": 0}, "mean_difference": 0.333, "mean_absolute_difference_as_percent_of_the_mean_size": 0.7, "mean_absolute_difference_in_changes_between_members_as_percent_of_their_mean_size": 6.3}, "PBEsol against r²SCAN+rVV10": {"on_each_member's_sign": {"agree": 3, "disagree": 0}, "on_each_pair's_order": {"agree": 3, "disagree": 0}, "mean_difference": 0.667, "mean_absolute_difference_as_percent_of_the_mean_size": 0.9, "mean_absolute_difference_in_changes_between_members_as_percent_of_their_mean_size": 5.7}, "LDA against r²SCAN+rVV10": {"on_each_member's_sign": {"agree": 3, "disagree": 0}, "on_each_pair's_order": {"agree": 3, "disagree": 0}, "mean_difference": 2.47, "mean_absolute_difference_as_percent_of_the_mean_size": 3.4, "mean_absolute_difference_in_changes_between_members_as_percent_of_their_mean_size": 0.6}}}]}